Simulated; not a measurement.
{"formula": "Sr3B6O11F2", "space_group": "P2_1", "property": "Seebeck coefficient against doping and temperature", "of": {"carriers": "holes"}, "method": {"name": "Boltzmann equation at a constant relaxation time, on HSE06's bands with spin–orbit coupling, as our own script fitted them to its levels and r²SCAN's", "program": "The DFT code and BoltzTraP2 26.3.1", "known_error": "In our only tests with gaps over 1 eV in r²SCAN, on three oxides and TiCoSb, whose gaps reach 2.2 eV, it fell short of all 14 measured coefficients, typically by a third. Our checks add no k-points between the lines that a note describes, so a value can occasionally be off by several times what they show, above all where many bands cross near an edge, as in a supercell."}, "notes": ["Each mass is that of one parabolic band with as many holes and the same conductivity or Seebeck coefficient.", "The values without an axis are for grains of all orientations side by side. In so low a symmetry the axes are the conductivity's principal ones, which are found anew at each doping and temperature.", "While one sign of carrier conducts, the coefficient depends on how the relaxation time changes with energy, and not on its length. The second set of values has scattering in proportion to the density of states, which in doped crystals missed measurements by more, nearly always falling short, and sometimes had the wrong sign.", "The highest power factor is sought among the dopings of 10¹⁷ to 10²¹ per cm³ that give the coefficient the carriers' own sign, and leave the Fermi level within 0.5 eV of the gap.", "Doping only moves the Fermi level in the static crystal's bands, which is crude at 10²¹ per cm³. Phonon drag and polarons are left out, and whether the crystal can be so doped or so heated isn't calculated.", "The remaining notes are on the crystal's structure and ground state.", "The gap in r²SCAN is typically 20 to 30% too narrow, by our tests."], "caution": "Some of these results are doubtful; see the notes after them.", "structure": {"cell": {"a": 6.386, "b": 8.251, "c": 9.391, "beta": 101.55}, "sites": [["Sr", "2a", 0.0192, 0, 0.2369], ["Sr", "2a", 0.4354, 0.6391, 0.4683], ["Sr", "2a", 0.4536, 0.1555, 0.9474], ["B", "2a", 0.0094, 0.3154, 0.4439], ["B", "2a", 0.0698, 0.6382, 0.1436], ["B", "2a", 0.1044, 0.8607, 0.9369], ["B", "2a", 0.1078, 0.0988, 0.6272], ["B", "2a", 0.27, 0.3782, 0.2101], ["B", "2a", 0.3289, 0.8543, 0.7334], ["O", "2a", 0.0135, 0.1935, 0.7277], ["O", "2a", 0.0518, 0.4772, 0.4487], ["O", "2a", 0.0779, 0.0367, 0.9571], ["O", "2a", 0.0881, 0.292, 0.1628], ["O", "2a", 0.136, 0.7843, 0.079], ["O", "2a", 0.1622, 0.2111, 0.5148], ["O", "2a", 0.1809, 0.7518, 0.6281], ["O", "2a", 0.2726, 0.5435, 0.2003], ["O", "2a", 0.2959, 0.8265, 0.8785], ["O", "2a", 0.3075, 0.0237, 0.692], ["O", "2a", 0.4518, 0.295, 0.2727], ["F", "2a", 0.3357, 0.4404, 0.9021], ["F", "2a", 0.3722, 0.9209, 0.3884]], "relaxed_in": "r²SCAN", "starting_structure": "a measured one from the Crystallography Open Database"}, "values": {"net_doping_per_cm3": [1e+18, 1e+19, 1e+20, 1e+21], "seebeck_coefficient_microvolt_per_K": {"300 K": [757, 558, 359, 154], "600 K": [771, 572, 373, 166], "900 K": [781, 582, 383, 178]}, "seebeck_coefficient_with_scattering_by_density_of_states_microvolt_per_K": {"300 K": [746, 547, 349, 149], "600 K": [768, 570, 371, 164], "900 K": [782, 584, 385, 180]}, "seebeck_coefficient_by_axis_microvolt_per_K": {"best conducting": {"300 K": [774, 575, 376, 170], "600 K": [779, 580, 381, 173], "900 K": [787, 588, 389, 183]}, "second": {"300 K": [732, 533, 334, 124], "600 K": [752, 554, 355, 146], "900 K": [764, 566, 366, 159]}, "third": {"300 K": [719, 520, 321, 117], "600 K": [751, 552, 353, 146], "900 K": [772, 573, 374, 170]}}, "conductivity_over_relaxation_time_1e18_per_ohm_m_s": {"300 K": [0.00085, 0.0085, 0.084, 0.74], "600 K": [0.00047, 0.0047, 0.046, 0.41], "900 K": [0.00032, 0.0032, 0.032, 0.28]}, "conductivity_over_relaxation_time_by_axis_1e18_per_ohm_m_s": {"best conducting": {"300 K": [0.0016, 0.016, 0.16, 1.5], "600 K": [0.00098, 0.0098, 0.097, 0.88], "900 K": [0.00069, 0.0069, 0.069, 0.62]}, "second": {"300 K": [0.00061, 0.0061, 0.06, 0.48], "600 K": [0.00028, 0.0028, 0.028, 0.23], "900 K": [0.00018, 0.0018, 0.017, 0.15]}, "third": {"300 K": [0.00032, 0.0032, 0.031, 0.23], "600 K": [0.00014, 0.0014, 0.014, 0.11], "900 K": [9e-05, 0.0009, 0.0088, 0.076]}}, "fermi_level_below_the_valence_band_top_eV": {"300 K": [-0.19, -0.13, -0.07, 0.0], "600 K": [-0.41, -0.3, -0.18, -0.05], "900 K": [-0.65, -0.47, -0.29, -0.1]}, "conductivity_mass_in_electron_masses": {"300 K": [33, 33, 34, 38], "600 K": [60, 60, 61, 69], "900 K": [88, 88, 89, 100]}, "seebeck_mass_in_electron_masses": {"300 K": [7.7, 7.7, 7.6, 6.4], "600 K": [4.3, 4.3, 4.2, 3.5], "900 K": [3.1, 3.1, 3.0, 2.6]}, "highest_power_factor_over_relaxation_time_1e10_W_per_m_K2_s": {"300 K": 1.9, "600 K": 1.2, "900 K": 0.91}, "doping_at_that_power_factor_per_cm3": {"300 K": 6e+20, "600 K": 7e+20, "900 K": 7e+20}, "seebeck_coefficient_at_that_power_factor_microvolt_per_K": {"300 K": 204, "600 K": 205, "900 K": 206}, "gap_of_these_bands_eV": 7.24}, "ground_state": {"method": "r²SCAN", "program": "dft", "energy_above_hull_meV_per_atom": 0, "magnetic_order": "none"}, "notes_on_the_results": {"notes": ["The holes are so heavy that they may hop rather than move in bands, which the calculation assumes.", "The bands are r²SCAN's, corrected by a fit to HSE06's own levels at 36 k-points. Near the edges the fit misses a point that is left out of it by about 1 meV, on average.", "The bands have a gap of 7.24 eV, against a gap of 6.08 eV in r²SCAN with spin–orbit coupling.", "Within 0.3 eV of their top, the valence bands have maxima at Γ (one valley) and at the zone-boundary point k = (0, 0.5, 0.5) (one valley, 0.04 eV lower). Here k is in the reciprocal axes of the conventional cell. Valleys with a barrier of under 15 meV between them count as one. Where two bands cross, the interpolation can make the crossing look like a valley.", "The sums count the calculated bands' states within 1.2 eV of the band edges, with BoltzTraP2's limit on the Fermi function's argument (fd._FD_XMAX) set to 60. For the second set, our script finds the mean squared velocity at each energy in bins of 0.005 meV, on up to eight randomly shifted k-meshes.", "BoltzTraP2 interpolated the bands from 349 k-points that symmetry leaves distinct, and misses further points near the edges by about 1 meV. The crystal's lattice planes lie up to 9.2 Å apart, so each k-point near a band edge was put on a line of 12 across the zone, at right angles to those planes. As a check, the sums were repeated with lines of half as many, and with a Fourier series that is smoother from one line to the next, each time with other random shifts. That changes the given tables of Seebeck coefficients and conductivities by 2% or less, with a coefficient's size taken as at least 86 μV/K and at most 500."]}, "run_times": {"this_property": ["r²SCAN+SOC single point with band energies, 6 runs (44 atoms, 24 k-points): from 42 s (bands at 13 k-points) to 1.8 min (bands at 32 k-points) on 16 vCPUs (AMD EPYC), summing to 7.2 min.", "Gaussian-process model of a hybrid's correction to the bands, 3 runs: 1 to 2 s each on 4 vCPUs (Intel Xeon), summing to 4 s.", "HSE06+SOC single point with band energies, 5 runs (44 atoms, 12 k-points, bands at 6 k-points, light settings): 3.5 to 3.9 min each on 32 vCPUs (AMD EPYC), summing to 18 min.", "r²SCAN+SOC single point with band energies, 5 runs (44 atoms, 24 k-points, bands at 53 k-points): 3.3 to 5.8 min each on 16 vCPUs (Intel Xeon), summing to 24 min.", "BoltzTraP2, band interpolation and Boltzmann transport, 3 runs (44 atoms, 34 bands): from 48 s (220 irreducible k-points) to 54 s (349 irreducible k-points) on 4 vCPUs (AMD EPYC), summing to 2.6 min.", "BoltzTraP2, band interpolation and search for valleys (44 atoms, 34 bands, 90 irreducible k-points): 4 s on 4 vCPUs (AMD EPYC).", "Together these used 18 vCPU-hours."]}}